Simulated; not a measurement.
{"material": "amorphous SiO₂/largely crystalline HfO₂ with an oxide layer of 75% Bi and 25% La", "family": "dipole layers between amorphous silica and largely crystalline hafnia", "design": {"dopant": "La", "codopant": "Bi", "share": 75}, "added_cations_1e14_per_cm2": {"Bi": 5.44, "La": 1.81}, "method": "Learned potentials made this structure. NEP89 quenched the two films, and PET-MAD relaxed them, and then, with every mass set to 25 u, melted the middle of the stack at 5000 K, held it at 3200 K for 4.5 ps, cooled it to 1400 K in 9 ps and then to 100 K, and relaxed it. r²SCAN at 500 eV (PAW, Γ point, dipole correction) then relaxed it for up to 12 steps, towards 0.12 eV/Å. Atoms tagged 0 stayed where the potentials put them, and those tagged 2 moved as one body. The undoped stacks' and crystalline oxides' values were calculated beforehand in the DFT code, with the same PAW files. A threshold shift is the vacuum step of a blank, which is the same stack with a layer of HfO₂, less this stack's.", "check_against_measurements": "This method missed its check: for six elements, differences between mean shifts were 0.32 V off, where 0.25 was allowed and predicting no change gives 0.44. That supports a large change's direction, and not its size. The other quantities are unchecked. No measured shift was compared for Bi.", "limits": "There is no silicon channel, gate metal or fixed charge, and the layer was put at the interface by hand. The potentials have no explicit long-range electrostatics. PET-MAD's energies favour large dipoles more than r²SCAN's do, so it probably exaggerates differences between layers. The slab's free faces can set its gap. The melt's height is fixed by an assumed volume for each oxide, which the added thickness mostly repeats.", "note": "This is one small glass. Its step scatters from glass to glass by 0.6 to 1.2 V, depending on the layer, so only the mean of many is a prediction. A state's shares are as the DFT code divides it among the atoms, and another division would give other shares.", "zero_of_the_shifts": "The blank only adds HfO₂ to HfO₂, which should shift nothing, yet its vacuum step lies 0.26 ± 0.05 V from that of the stack with no layer, for an unknown cause. So the zero of these shifts is unsure by about that much, and those from the blank were mostly more negative than the measured ones.", "threshold_shift_of_all_cells_V": {"mean": -0.705, "standard_error": 0.06, "cells": 126, "mean_from_the_stack_with_no_layer": -0.448}, "r2SCAN": {"vacuum_step_hafnia_less_silica_eV": 0.215, "slab_gap_eV": 2.906, "highest_filled_state_shares": {"O": 0.95, "Si": 0.0, "Hf": 0.05, "Bi": 0.0, "La": 0.0}, "lowest_empty_state_shares": {"O": 0.44, "Si": 0.01, "Hf": 0.07, "Bi": 0.45, "La": 0.03}, "threshold_shift_V": -1.51, "largest_force_left_eV_per_angstrom": 0.402, "dopants": {"Bi": {"effective_coordination_number": 3.78, "oxygen_bond_angstrom": 2.203, "share_of_its_oxygens_on_Si": 0.3, "share_of_its_oxygens_on_Hf": 0.7}, "La": {"effective_coordination_number": 4.35, "oxygen_bond_angstrom": 2.361, "share_of_its_oxygens_on_Si": 0.6, "share_of_its_oxygens_on_Hf": 0.5}}, "Si_O_Si_bridges": 41, "oxygens_on_one_Si": 14, "O_O_bonds": 0}, "structure_from_the_learned_potentials": {"cell_angstrom": [10.5, 10.5, 30.0], "elements": "O O Si O O O O Si O O O Si O O O Si O Si Si O O O O O O O Si O Si Si O O O Si O O Si O Si O Si O O O O Si O O Si O Si O O O O Si O O Si O O Si Si O O Si Si O Si Si O O O O Hf O O O O O O O O O Hf Hf O Hf Hf O O Hf O Hf O O O Hf O Hf Hf O O O O O O Hf Hf O O O Hf Hf O O Hf O Hf O O Hf O O O Hf O O O O Hf Hf O Hf O O O Hf O O O O Hf Hf O O Bi Bi Bi O O O O Bi Bi O O O O La Bi O O La", "tags": "10001001100001100100101100100110101011111001100111110011100001001111001122121112221222121112211211212121222122111212121122221221111222112111212111111111111111111111", "positions_angstrom": [[6.266, 9.038, 10.146], [10.329, 9.98, 5.67], [3.38, 1.358, 6.373], [6.757, 5.049, 8.567], [0.85, 9.317, 10.091], [6.169, 8.656, 5.87], [4.841, 9.188, 8.052], [2.714, 10.279, 11.785], [1.237, 3.486, 13.15], [3.032, 5.545, 5.445], [8.821, 7.913, 5.746], [7.364, 7.682, 6.413], [7.902, 3.769, 6.598], [7.975, 7.137, 10.526], [3.796, 2.092, 10.914], [0.332, 0.782, 6.488], [10.494, 8.426, 7.778], [4.344, 2.051, 9.35], [10.331, 9.633, 8.867], [9.469, 2.91, 8.594], [9.186, 4.824, 10.546], [4.723, 3.605, 9.194], [4.647, 6.013, 10.103], [5.487, 0.892, 9.424], [10.488, 4.592, 6.89], [1.016, 7.548, 5.479], [10.116, 3.701, 9.871], [3.54, 8.05, 6.107], [9.413, 3.357, 7.033], [3.981, 6.383, 11.561], [8.868, 9.821, 16.306], [0.295, 0.471, 8.092], [0.019, 2.614, 10.955], [10.304, 8.426, 6.148], [4.621, 7.744, 12.094], [1.853, 0.997, 6.052], [8.528, 9.316, 14.805], [8.306, 5.855, 12.8], [4.53, 1.854, 12.378], [4.37, 5.234, 12.657], [0.566, 2.168, 12.418], [9.912, 2.078, 6.166], [6.963, 6.157, 6.11], [6.653, 4.74, 11.046], [0.892, 4.581, 9.362], [3.625, 4.202, 6.211], [1.872, 6.428, 7.61], [2.391, 6.458, 11.304], [7.624, 8.377, 9.521], [3.581, 9.856, 10.413], [5.661, 4.818, 9.739], [2.05, 8.988, 12.548], [3.558, 1.579, 7.98], [3.666, 2.724, 5.521], [6.116, 1.858, 12.41], [4.986, 9.84, 9.524], [3.99, 0.295, 12.759], [4.324, 0.111, 5.906], [2.386, 6.914, 6.126], [5.187, 4.408, 6.578], [7.48, 7.823, 8.013], [7.993, 5.654, 11.229], [4.714, 9.126, 6.451], [2.556, 3.998, 7.434], [0.553, 6.02, 13.957], [1.255, 4.574, 14.358], [4.226, 4.381, 14.026], [3.983, 2.834, 13.548], [6.7, 4.818, 6.955], [1.29, 4.928, 7.846], [0.495, 4.102, 15.714], [8.807, 9.508, 9.482], [6.382, 5.7, 24.491], [1.132, 8.454, 22.73], [4.456, 3.745, 19.816], [1.124, 5.726, 22.539], [5.044, 1.815, 19.761], [2.812, 4.088, 20.925], [1.049, 9.591, 16.413], [4.636, 8.456, 22.719], [4.634, 0.48, 22.534], [6.382, 0.45, 24.486], [10.012, 0.214, 18.558], [2.879, 5.701, 24.485], [9.884, 9.574, 23.028], [8.13, 1.737, 24.123], [4.3, 8.634, 14.918], [8.131, 6.986, 24.121], [8.11, 10.177, 19.922], [10.158, 7.011, 16.511], [7.877, 1.826, 19.449], [4.632, 1.738, 24.117], [4.63, 3.204, 22.728], [4.618, 10.378, 20.148], [6.356, 4.351, 20.764], [9.882, 8.138, 24.555], [7.737, 10.486, 14.053], [8.118, 3.744, 19.93], [6.38, 8.141, 24.542], [2.545, 7.048, 18.856], [4.632, 6.99, 24.112], [6.269, 10.319, 18.557], [6.38, 2.891, 24.552], [5.848, 3.722, 18.146], [1.128, 3.201, 22.728], [9.879, 5.696, 24.491], [8.138, 8.45, 22.73], [1.152, 3.672, 19.833], [9.877, 4.32, 23.021], [9.878, 2.889, 24.548], [4.134, 5.824, 19.542], [3.071, 0.179, 18.708], [6.287, 1.686, 17.886], [2.878, 4.322, 23.021], [9.841, 9.807, 20.932], [2.885, 8.14, 24.542], [10.057, 5.047, 17.262], [9.885, 0.448, 24.5], [1.141, 10.374, 20.229], [2.886, 9.712, 20.984], [2.879, 2.89, 24.548], [2.885, 9.573, 23.017], [8.137, 0.475, 22.543], [4.633, 5.726, 22.535], [9.861, 4.121, 20.787], [1.13, 1.737, 24.12], [2.886, 0.449, 24.484], [10.276, 3.235, 18.21], [8.419, 5.112, 15.707], [6.398, 9.552, 20.915], [9.08, 6.591, 14.482], [6.382, 4.322, 23.022], [8.128, 3.197, 22.728], [1.129, 6.988, 24.119], [8.242, 4.944, 18.304], [4.376, 8.314, 19.393], [8.129, 5.725, 22.539], [10.102, 8.761, 17.684], [6.005, 6.643, 17.235], [8.473, 8.571, 18.868], [1.127, 0.479, 22.539], [2.944, 3.308, 18.484], [6.388, 9.573, 23.017], [6.634, 4.932, 16.737], [2.828, 4.88, 14.732], [9.829, 8.537, 14.116], [0.752, 7.698, 11.456], [5.603, 9.037, 13.362], [2.807, 1.584, 17.228], [3.093, 7.417, 17.062], [1.134, 8.475, 19.09], [1.63, 0.977, 12.033], [7.534, 7.974, 14.834], [5.57, 6.935, 20.627], [9.862, 1.475, 16.855], [1.109, 5.572, 18.606], [1.206, 1.781, 20.048], [7.753, 2.18, 16.511], [5.504, 4.468, 15.042], [1.872, 8.172, 15.048], [5.072, 8.502, 17.076], [9.833, 1.757, 13.352], [4.777, 1.428, 16.645], [7.721, 2.251, 13.943]]}, "structure_after_r2SCAN": {"cell_angstrom": [10.5, 10.5, 30.0], "elements": "O O Si O O O O Si O O O Si O O O Si O Si Si O O O O O O O Si O Si Si O O O Si O O Si O Si O Si O O O O Si O O Si O Si O O O O Si O O Si O O Si Si O O Si Si O Si Si O O O O Hf O O O O O O O O O Hf Hf O Hf Hf O O Hf O Hf O O O Hf O Hf Hf O O O O O O Hf Hf O O O Hf Hf O O Hf O Hf O O Hf O O O Hf O O O O Hf Hf O Hf O O O Hf O O O O Hf Hf O O Bi Bi Bi O O O O Bi Bi O O O O La Bi O O La", "tags": "10001001100001100100101100100110101011111001100111110011100001001111001122121112221222121112211211212121222122111212121122221221111222112111212111111111111111111111", "positions_angstrom": [[6.286, 9.084, 10.132], [10.329, 9.98, 5.67], [3.38, 1.358, 6.373], [6.757, 5.049, 8.567], [0.874, 9.276, 10.05], [6.169, 8.656, 5.87], [4.841, 9.188, 8.052], [2.62, 10.234, 11.626], [1.522, 3.302, 12.861], [3.032, 5.545, 5.445], [8.821, 7.913, 5.746], [7.364, 7.682, 6.413], [7.902, 3.769, 6.598], [7.871, 7.154, 10.586], [3.85, 2.093, 10.886], [0.332, 0.782, 6.488], [10.494, 8.426, 7.778], [4.367, 2.051, 9.329], [10.331, 9.633, 8.867], [9.469, 2.91, 8.594], [9.175, 5.028, 10.182], [4.723, 3.605, 9.194], [4.693, 6.052, 10.049], [5.532, 0.916, 9.353], [10.488, 4.592, 6.89], [1.016, 7.548, 5.479], [10.083, 3.749, 9.836], [3.54, 8.05, 6.107], [9.413, 3.357, 7.033], [4.021, 6.426, 11.501], [9.04, 9.367, 15.991], [0.295, 0.471, 8.092], [-0.299, 2.74, 11.067], [10.304, 8.426, 6.148], [4.617, 7.808, 12.019], [1.853, 0.997, 6.052], [8.668, 8.92, 14.478], [8.438, 5.521, 12.639], [4.552, 1.764, 12.33], [4.497, 5.282, 12.569], [0.605, 2.084, 12.266], [9.912, 2.078, 6.166], [6.963, 6.157, 6.11], [6.671, 4.646, 10.988], [0.966, 4.481, 9.362], [3.625, 4.202, 6.211], [1.872, 6.428, 7.61], [2.429, 6.455, 11.297], [7.618, 8.374, 9.529], [3.61, 9.874, 10.336], [5.657, 4.812, 9.72], [1.993, 8.968, 12.438], [3.558, 1.579, 7.98], [3.666, 2.724, 5.521], [6.114, 1.437, 12.362], [5.021, 9.871, 9.492], [3.781, 0.316, 12.719], [4.324, 0.111, 5.906], [2.386, 6.914, 6.126], [5.187, 4.408, 6.578], [7.48, 7.823, 8.013], [7.991, 5.602, 11.111], [4.714, 9.126, 6.451], [2.556, 3.998, 7.434], [0.655, 5.778, 13.614], [1.406, 4.39, 14.057], [4.367, 4.41, 13.924], [4.226, 2.844, 13.486], [6.7, 4.818, 6.955], [1.29, 4.928, 7.846], [0.612, 3.797, 15.321], [8.818, 9.487, 9.493], [6.578, 5.007, 24.0], [1.327, 7.761, 22.24], [4.667, 3.135, 19.366], [1.319, 5.033, 22.048], [5.276, 1.214, 19.282], [3.019, 3.392, 20.428], [1.171, 9.252, 16.161], [4.831, 7.763, 22.228], [4.83, -0.212, 22.043], [6.578, -0.243, 23.996], [10.121, -0.327, 18.241], [3.075, 5.008, 23.994], [10.08, 8.881, 22.537], [8.326, 1.044, 23.633], [4.222, 8.733, 14.756], [8.326, 6.293, 23.63], [8.309, 9.649, 19.548], [10.336, 6.532, 16.206], [8.076, 1.275, 19.097], [4.827, 1.046, 23.627], [4.826, 2.511, 22.238], [4.846, 9.815, 19.755], [6.537, 3.715, 20.315], [10.077, 7.446, 24.065], [7.954, 10.129, 13.721], [8.353, 3.142, 19.645], [6.575, 7.448, 24.052], [2.757, 6.476, 18.471], [4.827, 6.298, 23.622], [6.616, 9.764, 18.061], [6.575, 2.198, 24.061], [6.094, 3.174, 17.695], [1.323, 2.508, 22.237], [10.074, 5.004, 24.0], [8.333, 7.758, 22.24], [1.412, 2.964, 19.308], [10.072, 3.628, 22.53], [10.074, 2.196, 24.058], [4.314, 5.213, 19.087], [3.84, -0.626, 17.856], [6.631, 1.174, 17.432], [3.074, 3.629, 22.53], [10.005, 9.128, 20.503], [3.081, 7.447, 24.051], [10.254, 4.521, 16.985], [10.081, -0.245, 24.009], [1.262, 9.741, 19.868], [3.081, 9.158, 20.453], [3.075, 2.197, 24.057], [3.08, 8.88, 22.526], [8.333, -0.218, 22.052], [4.828, 5.033, 22.044], [10.17, 3.38, 20.352], [1.326, 1.044, 23.629], [3.082, -0.244, 23.994], [10.554, 2.668, 17.732], [8.506, 4.701, 15.481], [6.578, 8.953, 20.432], [9.209, 6.211, 14.318], [6.577, 3.629, 22.532], [8.324, 2.504, 22.237], [1.324, 6.295, 23.629], [8.481, 4.408, 18.077], [4.604, 7.753, 18.99], [8.325, 5.032, 22.048], [10.232, 8.22, 17.39], [6.363, 6.274, 17.57], [8.653, 7.973, 18.538], [1.323, -0.214, 22.048], [3.261, 2.666, 17.927], [6.584, 8.88, 22.526], [6.822, 4.671, 16.628], [2.908, 4.84, 14.537], [9.961, 8.166, 13.766], [0.7, 7.619, 11.406], [5.519, 9.2, 13.246], [3.285, 0.951, 16.614], [3.267, 6.918, 16.706], [1.323, 7.92, 18.703], [1.544, 0.944, 11.579], [7.685, 7.593, 14.607], [5.984, 6.301, 19.856], [10.248, 0.802, 16.411], [1.346, 4.97, 18.246], [1.668, 1.042, 19.331], [8.139, 1.621, 16.157], [5.576, 4.57, 14.985], [2.068, 7.801, 14.786], [5.278, 8.214, 16.889], [10.094, 1.561, 13.388], [5.284, 0.953, 15.997], [7.887, 1.92, 13.775]]}, "run_times": ["melt and quench of 2 cells with the learned potential PET-MAD, 64 runs (164 atoms): 2,636 to 8,797 s each on 4 vCPUs (AMD EPYC, Intel Xeon).", "r²SCAN relaxation, 127 runs (164 atoms): 116 to 1,249 s each on 16 vCPUs (AMD EPYC, Intel Xeon).", "HSE06 single point, 4 runs (164 atoms): 659 to 1,110 s each on 16 vCPUs (Intel Xeon)."]}